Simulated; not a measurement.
{"formula": "ScCu6Si2", "space_group": "P4/mmm", "property": "plasma frequency and Fermi velocity", "method": {"name": "r²SCAN", "program": "The DFT code and BoltzTraP2 26.3.1", "known_error": "In our tests on 28 metals, its plasma frequencies missed the measured ones by 13% in the median and were mostly too high, most of all in the magnets Fe and FeSn, at 1.7 and 2.6 times the measured."}, "notes": ["BoltzTraP2 interpolated the bands from 405 irreducible k-points. The sums over the Fermi surface are at 300 K, without spin–orbit coupling. The plasma frequency is Drude's, unscreened. All electrons are taken to have one mean free path λ, which isn't calculated. Correlations that make electrons heavier are left out."], "structure": {"cell": {"a": 3.836, "c": 8.066}, "sites": [["Sc", "1a", 0, 0, 0], ["Cu", "1b", 0, 0, 0.5], ["Cu", "1d", 0.5, 0.5, 0.5], ["Cu", "4i", 0, 0.5, 0.301], ["Si", "2h", 0.5, 0.5, 0.1417]], "relaxed_in": "r²SCAN", "starting_structure": "a calculated one from the Alexandria database"}, "values": {"plasma_frequency_eV": 5.65, "rms_fermi_velocity_1e5_m_per_s": 6.93, "resistivity_times_mean_free_path_1e-16_ohm_m2": 11.2, "lowest_plasma_frequency_eV": 5.49, "highest_plasma_frequency_eV": 5.96, "resistivity_times_mean_free_path_along_best_axis_1e-16_ohm_m2": 10.4, "resistivity_times_mean_free_path_along_worst_axis_1e-16_ohm_m2": 11.7}, "ground_state": {"method": "r²SCAN", "program": "dft", "energy_above_hull_meV_per_atom": 39, "magnetic_order": "none"}, "notes_on_the_results": {"notes": ["The plasma frequency is 5.49 eV in the ab plane and 5.96 along c, with a root mean square of 5.65. On their own k-mesh, these sums have 0.34 states per eV and atom at the Fermi level.", "The resistivity times λ is 11.7 × 10⁻¹⁶ Ω m² in the ab plane and 10.4 along c, with a harmonic mean of 11.2."]}, "run_times": {"this_property": ["r²SCAN single point with band energies, 2 runs (9 atoms, 384 k-points): 14 s (bands at 72 k-points) and 17 s (bands at 168 k-points) on 4 vCPUs (AMD EPYC).", "r²SCAN single point with band energies, 3 runs (9 atoms, 384 k-points): from 8 s (bands at 405 k-points) to 11 s (bands at 320 k-points) on 16 vCPUs (AMD EPYC), summing to 29 s.", "BoltzTraP2, band interpolation and Boltzmann transport, 3 runs (9 atoms, 5 bands): from 8 s (72 irreducible k-points) to 8 s (405 irreducible k-points) on 4 vCPUs (AMD EPYC), summing to 24 s.", "Together these used 11 vCPU-minutes."]}}